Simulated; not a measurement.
{"formula": "CoPdSn4", "space_group": "R-3m", "property": "Mössbauer parameters", "of": {"nucleus": "119Sn"}, "method": {"name": "r²SCAN", "program": "dft", "known_error": "In our tests its isomer shifts missed 27 measured ones by 0.12 mm/s on average, and its splittings were typically a quarter off, and too large for tin(II)."}, "notes": ["The parameters are for atoms at rest. Velocities are for the γ ray of 23.87 keV. The splitting has the sign of eQVzz, for the excited level's tabulated quadrupole moment Q of −132 mb (Stone, IAEA, INDC(NDS)-0833, 2021). A site's number counts its element's sites in the structure's order.", "The isomer shift is against CaSnO₃ or SnO₂, from the density at the nucleus by a straight line that is fitted to the measured shifts of 27 sites. How well it ranks similar crystals hasn't been tested.", "Spin–orbit coupling is left out, which can move the gradients at and beside Sn. In our tests it moved some heavy elements' by next to nothing, and Bi's in Bi₂Se₃ by over half.", "The remaining notes are on the crystal's structure and ground state.", "r²SCAN puts the magnetic metals Cr, Fe and Co too low in energy beside many of their compounds, so one that has been made can seem unstable, most of all where that element is among its competing phases. r²SCAN puts grey tin, the reference for Sn, about 0.1 eV per atom too far below white tin, the metal (against the real difference in Mehl et al., arXiv:2010.07168). So a metal's formation energy can be about 0.1 eV too high for each Sn atom, as our fit to measured intermetallics also finds, with a wide scatter. That changes its energy above the hull only where elemental Sn is a competing phase."], "structure": {"cell": {"a": 4.445, "c": 21.999}, "sites": [["Co", "3a", 0, 0, 0], ["Pd", "3b", 0, 0, 0.5], ["Sn", "6c", 0, 0, 0.1197], ["Sn", "6c", 0, 0, 0.3712]], "relaxed_in": "r²SCAN", "starting_structure": "a guess, made by putting other elements into a known structure and scaling its cell"}, "values": {"sites": {"Sn1": {"isomer_shift_mm_per_s": 2.01, "quadrupole_splitting_mm_per_s": 0.63, "Vzz_1e21_V_per_m2": -7.58, "asymmetry": 0, "Vzz_axis": "along c (towards a neighbouring Co)"}, "Sn2": {"isomer_shift_mm_per_s": 1.85, "quadrupole_splitting_mm_per_s": -0.65, "Vzz_1e21_V_per_m2": 7.79, "asymmetry": 0, "Vzz_axis": "along c (towards a neighbouring Pd)"}}, "mean_isomer_shift_mm_per_s": 1.93}, "ground_state": {"method": "r²SCAN", "program": "dft", "energy_above_hull_meV_per_atom": 25, "magnetic_order": "none"}, "notes_on_the_results": {"notes": ["By Löwdin's projections, Sn1's valence shell holds 1.45 s and 2.58 p electrons, of which the p orbital along the axis of Vzz holds 0.91 electrons, and the two across it 0.84 each on average; Sn2's valence shell holds 1.40 s and 2.64 p electrons, of which the p orbital along the axis of Vzz holds 0.84 electrons, and the two across it 0.90 each on average. These counts move charge from anions to cations, so they compare only between sites with like neighbours, and to about 0.03 electron. In our tests an imbalance of under 0.2 electron followed the gradient poorly. In a few test crystals an s electron was worth about +3.6 mm/s of shift, and a p electron −0.4."]}, "run_times": {"this_property": ["r²SCAN single point with electric field gradients (6 atoms, 2,916 k-points): 10 s on 16 vCPUs (AMD EPYC).", "r²SCAN single point with electric field gradients (6 atoms, 1,372 k-points): 23 s on 4 vCPUs (Intel Xeon).", "r²SCAN single point (6 atoms, 864 k-points): 38 s on 4 vCPUs (Intel Xeon).", "Together these used 6.7 vCPU-minutes."]}}